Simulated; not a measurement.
{"formula": "Pb5(PO4)3Cl", "space_group": "P6_3/m", "property": "surface energy and band edges", "of": {"face": "(1 0 -1 1)", "terminations": ["O, with PbCl (out of Pb2Cl) at 0.35 Å and 2 O at 0.90 Å beneath it as cut", "O, with Pb (out of Pb2Cl) at 0.37 Å and 2 O at 0.90 Å beneath it as cut"]}, "method": {"name": "r²SCAN on a slab", "program": "dft"}, "notes": ["The cut isn't flat, but goes round some atoms.", "The cut breaks 10.5 Pb–O (2.59 to 2.64 Å) and 4.4 Pb–Cl (3.12 Å) bonds per nm², for the two new faces together.", "The slab's two sides differ, so its energy and stress are their means, and any pair of numbers is in the order of the terminations.", "The slab is bare and stoichiometric. A learned potential (PET-OMat) chose its cut.", "The values leave out spin–orbit coupling.", "The remaining notes are on the crystal's structure and ground state.", "The gap in r²SCAN is typically 20 to 30% too narrow, by our tests.", "With spin–orbit coupling a gap in r²SCAN is usually too narrow, so it needn't be nearer the real one than the gap without."], "caution": "Some of these results are doubtful; see the notes after them.", "structure": {"cell": {"a": 10.041, "c": 7.312}, "sites": [["Pb", "4f", "1/3", "2/3", 0.0053], ["Pb", "6h", 0.257, 0.0108, 0.25], ["P", "6h", 0.4108, 0.3778, 0.25], ["O", "6h", 0.1417, 0.6549, 0.25], ["O", "6h", 0.5279, 0.1186, 0.25], ["O", "12i", 0.0889, 0.3612, 0.5798], ["Cl", "2b", 0, 0, 0]], "relaxed_in": "r²SCAN", "starting_structure": "a measured one from the Crystallography Open Database", "slab": {"atoms": 126, "thickness_A": 16.8, "surface_cell": {"a": 10.04, "b": 12.42, "gamma": 66.2}}}, "values": {"mean_surface_energy_J_per_m2": null, "ionisation_energy_eV": null, "electron_affinity_eV": null}, "ground_state": {"method": "r²SCAN", "program": "dft", "energy_above_hull_meV_per_atom": 0, "magnetic_order": "none"}, "notes_on_the_results": {"notes": ["As cut, the slab has an electric field inside, from a polar cut or from charge that passes between its sides, and it wasn't relaxed. Another termination of this face needn't have one. Such a field tilts a slab's levels, and makes its energy depend on its thickness. So its figures are unreliable, and none is given as a value.", "The remaining notes are on the crystal's structure and ground state.", "The ground state's band edges weren't searched for again with spin–orbit coupling, so its gap with that may be too wide."], "on_the_method": {"known_error": "None applies, since it gives no value."}}, "run_times": {"this_property": ["The learned potential PET-OMat, first guess at the structure, which DFT may not use (42 atoms): 14 s on 4 vCPUs (Intel Xeon).", "The learned potential PET-OMat, screening and relaxations of candidate slabs, 8 runs: from 11 s (at most 128 atoms) to 16 min (at most 200 atoms, 6 faces) on 16 vCPUs, summing to 44 min.", "r²SCAN single point, 17 runs: from 22 s (42 atoms, 324 k-points) to 4.6 min (168 atoms, 4 k-points, cell with vacuum) on 16 vCPUs, summing to 31 min.", "r²SCAN single point, 4 runs (42 atoms): from 40 s (16 k-points) to 1.9 min (32 k-points) on 4 vCPUs (Intel Xeon), summing to 4.2 min.", "r²SCAN relaxation in a fixed cell, 7 runs (cell with vacuum): from 87 s (126 atoms, 6 k-points, 9 steps) to 3.0 min (252 atoms, 2 k-points, 10 steps) on 16 vCPUs, summing to 16 min.", "r²SCAN single point with band energies, 3 runs (cell with vacuum): from 2.7 min (126 atoms, 6 k-points, bands at 14 k-points) to 8.8 min (252 atoms, 4 k-points, bands at 10 k-points) on 16 vCPUs (Intel Xeon), summing to 20 min.", "r²SCAN single point with band energies (42 atoms, 12 k-points, bands at 1 k-point): 16 s on 4 vCPUs (Intel Xeon).", "HSE06 single point with band energies (42 atoms, 12 k-points, bands at 2 k-points): 45 s on 16 vCPUs (AMD EPYC).", "HSE06 single point, 3 runs (cell with vacuum): from 93 s (84 atoms, 4 k-points) to 12 min (168 atoms, 2 k-points) on 16 vCPUs, summing to 23 min.", "Together these used 36 vCPU-hours.", "These runs were for 6 cuts of its faces together."]}}